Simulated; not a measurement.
{"formula": "Eu3In2P4", "space_group": "Pnnm", "property": "relaxed structure and ground state", "method": {"name": "RPBE", "program": "dft", "in_general": "The crystal is relaxed with density functional theory in a plane-wave PAW code, using RPBE, a GGA functional, with spin. DFT starts from a learned potential's guess (PET-MAD or PET-OMat) where that lies near the starting structure, and from the starting structure too where the guess goes far. A few collinear magnetic orders are tried wherever a moment survives, and the relaxation keeps the starting symmetry unless such an order lowers it. All this is at 0 K, for perfectly ordered crystals, without zero-point energy, spin–orbit coupling, a Hubbard U or long-range dispersion forces."}, "notes": ["Eu's 4f electrons are in the valence. Functionals often place such levels poorly, and we haven't tested RPBE on them."], "values": {"volume_Å3_per_atom": 26.42, "density_g_per_cm3": 5.65, "formation_energy_eV_per_atom": -0.846, "band_gap_eV": 0.0, "magnetic_order": "ferromagnetic", "net_spin_moment_μB_per_formula_unit": 20.93, "largest_atomic_spin_moment_μB": 6.78}, "structure": {"cell": {"a": 6.779, "b": 16.149, "c": 4.344}, "sites": [["Eu", "2a", 0, 0, 0], ["Eu", "4g", 0.3007, 0.1983, 0], ["In", "4g", 0.1382, 0.4127, 0], ["P", "4g", 0.2361, 0.831, 0], ["P", "4g", 0.2479, 0.5705, 0]], "relaxed_in": "RPBE", "starting_structure": "a measured one from the Crystallography Open Database", "before_relaxation": {"space_group": "Pnnm", "cell": {"a": 6.699, "b": 16.097, "c": 4.271}, "sites": [["Eu", "2a", 0, 0, 0], ["Eu", "4g", 0.2901, 0.1985, 0], ["In", "4g", 0.1376, 0.4138, 0], ["P", "4g", 0.2395, 0.8324, 0], ["P", "4g", 0.2425, 0.5687, 0]]}}, "measured": ["Measured at 90 K: a = 6.699 Å, b = 16.097 Å and c = 4.271 Å (Jiang et al., Inorganic Chemistry, 2005; COD 4309280). The relaxed volume is 3.3% larger. In the measured cell, the relaxed fractional coordinates put every atom within 0.08 Å of its measured place."], "notes_on_the_results": {"notes": ["Relaxed Eu₃In₂P₄: space group Pnnm, 18 atoms in the primitive cell, 26.42 Å³ per atom, 5.65 g/cm³", "Neighbours: Eu1 has 6 P (4 at 2.99 and 2 at 3.16 Å), 4 In at 3.57 Å and 2 Eu at 3.80 Å [EuP₆ octahedron, angles 87 to 93°]. Eu2 has 6 P (5 at 3.01 to 3.18 and 1 at 3.67 Å), 3 In at 3.63 Å and 1 Eu at 3.80 Å [EuP₆ octahedron, uneven bonds, angles 79 to 101°]. In has 4 P (1 at 2.63, 1 at 2.65 and 2 at 2.68 Å), 1 In at 3.38 Å and 5 Eu (2 at 3.57 and 3 at 3.63 Å) [InP₄ tetrahedron, angles 100 to 113°]. P1 has 2 In at 2.68 Å (108° apart) and 5 Eu (4 at 3.06 to 3.18 and 1 at 3.67 Å). P2 has 2 In at 2.63 and 2.65 Å (80° apart) and 4 Eu (2 at 2.99 and 2 at 3.01 Å).", "Formation energy: −0.846 eV per atom, from hcp Eu (space group P6_3/mmc, ferromagnetic in RPBE; RPBE puts this form 24 meV per atom lower than bcc Eu), tetragonal In (space group I4/mmm) and black P (space group Cmce; measured enthalpies usually start from red P or else from white P, which lies higher).", "Magnetism: ferromagnetic, with a net moment of 20.93 μB per formula unit (μ₀M = 1.026 T). The moments within atomic spheres, whose radii are about 0.4 of each atom's shortest bond and so grow with it, are Eu1 6.71, Eu2 6.78, P1 −0.03, P2 −0.05 μB.", "This is the lowest state found from ten collinear starts. On the structure relaxed from parallel spins, rougher runs with fewer k-points give the states these energies in meV per Eu, by the share of pairs that are opposed: parallel, 0; none of Eu1–Eu2 at 3.80 Å, none of Eu1–Eu1 at 4.34 Å, 1/3 of Eu2–Eu2 at 4.35 Å and all of Eu1–Eu2 at 5.72 Å, +5.8; none of Eu1–Eu2 at 3.80 Å, none of Eu1–Eu1 at 4.34 Å, 2/3 of Eu2–Eu2 at 4.35 Å and none of Eu1–Eu2 at 5.72 Å, +10.0; all of Eu1–Eu2 at 3.80 Å, none of Eu1–Eu1 at 4.34 Å, none of Eu2–Eu2 at 4.35 Å and all of Eu1–Eu2 at 5.72 Å, +15.3. With the full k-points, and relaxed only where that promised a gain, the best other state lies 5.6 meV per Eu higher. The list leaves out further states, from +15.4 up.", "Band gap (RPBE): none, as the valence and conduction bands overlap, by at least 0.33 eV. The density of states at the Fermi level, averaged over about 0.1 eV, is 0.23 per eV per atom. Its spin polarisation is 66%, in favour of the majority spin. It isn't a half-metal: the minority spin has a gap of 0.86 eV, but the Fermi level lies 0.28 eV above it."]}, "run_times": {"this_calculation": ["RPBE single point, 4 runs (18 atoms, spin-polarised): from 15 s (24 k-points) to 49 s (80 k-points, light settings) on 4 vCPUs, summing to 1.8 min.", "RPBE single point, 12 runs (spin-polarised): from 11 s (18 atoms, 80 k-points, light settings) to 84 s (72 atoms, 32 k-points, light settings) on 16 vCPUs, summing to 7.3 min.", "RPBE relaxation (18 atoms, 84 k-points, spin-polarised, 6 steps): 44 s on 16 vCPUs (Intel Xeon).", "RPBE single point with band energies, 3 runs (18 atoms, 216 k-points, spin-polarised): from 27 s (bands at 21 k-points) to 82 s (bands at 118 k-points) on 16 vCPUs, summing to 2.3 min.", "Together these used 2.9 vCPU-hours."]}}